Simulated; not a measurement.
{"formula": "Ni5Ga6", "space_group": "Immm", "property": "Bader charges", "method": {"name": "r²SCAN, with Bader's analysis of the density", "program": "our DFT code", "known_error": "In our tests on over 100 crystals, our DFT code's and VASP's mean charges of an element differed by 0.01 e in the median, and by about 0.3 e at most, in perchlorates, where our DFT code's match a calculation with all the electrons."}, "notes": ["Sites are numbered by element in the order of the structure's list, and are given only where an element's atoms differ by 0.05 e or more.", "A Bader charge is not an oxidation state: in a salt it's usually smaller, and in an alloy it also counts how the atoms share the space.", "Our own script averages the atoms' charges, and gives any maximum of the density on a bond between two like atoms of a non-metal or metalloid to those atoms.", "Electrons between the atoms, as in an electride, count as an atom's unless the density has a maximum there."], "values": {"mean_charges_e": {"Ni": -0.38, "Ga": 0.32}, "charges_of_unlike_sites_e": {"Ni1": -0.47, "Ni2": -0.47, "Ni3": -0.24}, "mean_basin_volumes_Å3": {"Ni": 12.3, "Ga": 12.9}}, "structure": {"cell": {"a": 4.003, "b": 5.833, "c": 11.893}, "sites": [["Ni", "2a", 0, 0, 0], ["Ni", "4i", 0, 0, 0.3257], ["Ni", "4j", 0.5, 0, 0.1661], ["Ga", "4h", 0, 0.2311, 0.5], ["Ga", "8l", 0, 0.2592, 0.1602]], "relaxed_in": "r²SCAN", "starting_structure": "a calculated one from the Alexandria database"}, "ground_state": {"method": "r²SCAN", "program": "our DFT code", "energy_above_hull_meV_per_atom": 43, "magnetic_order": "none"}, "run_times": {"this_property": ["Our DFT code, r²SCAN single point with Bader charges (11 atoms, 648 k-points): 44 s on 4 vCPUs (AMD EPYC)."]}}